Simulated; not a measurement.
{"material": "amorphous SiO₂/largely crystalline HfO₂ with an oxide layer of 75% Pm and 25% Eu", "family": "dipole layers between amorphous silica and largely crystalline hafnia", "design": {"dopant": "Eu", "codopant": "Pm", "share": 75}, "added_cations_1e14_per_cm2": {"Eu": 1.81, "Pm": 5.44}, "method": "Learned potentials made this structure. NEP89 quenched the two films, and PET-MAD relaxed them, and then, with every mass set to 25 u, melted the middle of the stack at 5000 K, held it at 3200 K for 4.5 ps, cooled it to 1400 K in 9 ps and then to 100 K, and relaxed it. r²SCAN in VASP at 420 eV (PAW, Γ point, dipole correction) then relaxed it for up to 12 steps, towards 0.12 eV/Å. Atoms tagged 0 stayed where the potentials put them, and those tagged 2 moved as one body. A threshold shift is the vacuum step of a blank, which is the same stack with a layer of HfO₂, less this stack's. The learned potential is poor for open 4f shells, so it melted Y in place of Eu, and only the DFT relaxation tells the two apart. There Eu is trivalent, with its 4f electrons held in the core, so their levels are left out of the gap. The learned potential is poor for open 4f shells, so it melted La in place of Pm, and only the DFT relaxation tells the two apart. There Pm is trivalent, with its 4f electrons held in the core, so their levels are left out of the gap. Our DFT code has no PAW file of Eu, Gd or Yb with 4f in the core, so VASP calculated these cells. The undoped ones are our DFT code's.", "check_against_measurements": "This method missed its check: for six elements, differences between mean shifts were 0.32 V off, where 0.25 was allowed and predicting no change gives 0.44. That supports a large change's direction, and not its size. The other quantities are unchecked. No measured shift was compared for Eu. No measured shift was compared for Pm.", "limits": "There is no silicon channel, gate metal or fixed charge, and the layer was put at the interface by hand. The potentials have no explicit long-range electrostatics. PET-MAD's energies favour large dipoles more than r²SCAN's do, so it probably exaggerates differences between layers. The slab's free faces can set its gap. The melt's height is fixed by an assumed volume for each oxide, which the added thickness mostly repeats.", "note": "This is one small glass. Its step scatters from glass to glass by 0.6 to 1.2 V, depending on the layer, so only the mean of many is a prediction. A state's shares are of its weight inside VASP's PAW spheres, and another division would give other shares.", "caution": "Some of these results are doubtful; see the notes after them.", "zero_of_the_shifts": "The blank only adds HfO₂ to HfO₂, which should shift nothing, yet its vacuum step lies 0.26 ± 0.05 V from that of the stack with no layer, for an unknown cause. So the zero of these shifts is unsure by about that much, and those from the blank were mostly more negative than the measured ones.", "threshold_shift_of_all_cells_V": {"mean": -0.5, "standard_error": 0.063, "cells": 128, "mean_from_the_stack_with_no_layer": -0.236}, "r2SCAN": {"vacuum_step_hafnia_less_silica_eV": -0.624, "slab_gap_eV": 3.992, "highest_filled_state_shares": {"O": 0.93, "Si": 0.0, "Hf": 0.06, "Pm": 0.0, "Eu": 0.0}, "lowest_empty_state_shares": {"O": 0.23, "Si": 0.06, "Hf": 0.14, "Pm": 0.52, "Eu": 0.05}, "threshold_shift_V": -0.968, "largest_force_left_eV_per_angstrom": 0.345, "dopants": {"Eu": {"effective_coordination_number": 5.18, "oxygen_bond_angstrom": 2.311, "share_of_its_oxygens_on_Si": 0.58, "share_of_its_oxygens_on_Hf": 0.42}, "Pm": {"effective_coordination_number": 5.66, "oxygen_bond_angstrom": 2.382, "share_of_its_oxygens_on_Si": 0.31, "share_of_its_oxygens_on_Hf": 0.69}}, "Si_O_Si_bridges": 44, "oxygens_on_one_Si": 8, "O_O_bonds": 0}, "structure_from_the_learned_potentials": {"cell_angstrom": [10.5, 10.5, 29.0], "elements": "O O O Si O Si O Si O O O Si Si O Si O Si O O Si O O O Si Si O O O Si Si O Si O Si O Si O Si O Si O O Si O Si O O O O Si O O O O O O O O O O Si O Si O Si O O O O O Si O O O O O Hf O Hf Hf Hf Hf O O O O Hf O O Hf O O Hf O O Hf O O Hf O O O Hf O O O O Hf O Hf Hf O O O Hf O Hf O Hf O Hf O O Hf O O O O O O O O O O Hf Hf O Hf O Hf O O Hf O Pm Pm O Eu O O Pm O O O O Pm Pm O Pm O Eu O O O", "tags": "00010110010111000001011011011100011010101001101101001010110000110101000111112111221121212222221222112111212122122211121211122221211211212212211211111111111111111111", "positions_angstrom": [[5.747, 2.725, 7.485], [1.735, 3.892, 5.516], [0.318, 4.396, 7.663], [6.122, 3.218, 9.01], [6.294, 5.914, 7.345], [6.766, 5.54, 13.908], [9.99, 4.589, 10.213], [0.259, 4.372, 6.035], [9.318, 0.576, 5.254], [7.782, 5.9, 12.632], [5.131, 6.697, 5.249], [0.011, 8.766, 11.564], [0.706, 4.881, 9.133], [0.144, 2.324, 11.697], [8.843, 1.992, 5.915], [10.344, 5.91, 5.632], [7.461, 5.685, 8.447], [9.013, 8.357, 5.894], [1.593, 8.544, 7.618], [5.508, 9.104, 11.392], [6.5, 4.325, 5.294], [5.438, 8.935, 9.79], [10.012, 10.238, 12.045], [5.953, 2.95, 5.896], [1.494, 7.984, 9.112], [6.575, 8.0, 11.888], [3.918, 0.04, 8.481], [0.899, 4.683, 12.528], [2.913, 8.082, 12.867], [4.154, 8.94, 8.817], [9.634, 3.344, 5.425], [9.035, 6.769, 6.096], [1.346, 0.962, 8.287], [0.543, 3.831, 11.261], [5.475, 2.456, 12.26], [6.416, 5.857, 5.715], [0.39, 8.759, 9.988], [2.049, 9.017, 6.136], [6.526, 1.861, 9.844], [10.226, 0.905, 8.318], [7.465, 6.472, 9.922], [4.352, 7.884, 7.588], [3.193, 3.701, 6.244], [1.229, 6.399, 9.107], [7.789, 7.019, 11.419], [0.735, 9.336, 5.278], [2.949, 8.328, 9.73], [5.354, 5.03, 13.386], [9.304, 1.963, 7.484], [6.545, 1.58, 11.43], [8.743, 6.346, 7.669], [9.842, 10.011, 7.591], [1.769, 3.967, 10.098], [4.4, 3.028, 5.331], [9.26, 7.709, 11.682], [3.531, 5.275, 6.725], [5.049, 4.043, 9.883], [0.065, 10.338, 16.645], [7.236, 1.981, 5.58], [2.794, 10.474, 6.243], [9.833, 9.723, 5.991], [7.792, 6.409, 5.141], [9.572, 1.156, 11.373], [8.116, 1.625, 11.921], [3.943, 6.858, 6.351], [9.612, 0.946, 9.79], [7.516, 4.09, 8.764], [1.353, 8.386, 12.404], [2.828, 7.73, 5.538], [3.059, 2.506, 7.366], [2.815, 0.906, 7.596], [6.071, 0.054, 11.826], [2.1, 4.05, 17.196], [10.435, 2.362, 17.969], [10.441, 7.253, 15.445], [8.074, 8.142, 17.789], [0.491, 5.597, 23.429], [7.66, 4.524, 14.793], [9.421, 4.065, 18.528], [0.415, 1.402, 19.711], [2.242, 8.261, 22.324], [7.49, 5.598, 23.429], [7.158, 0.689, 17.864], [4.24, 9.488, 18.388], [7.491, 6.85, 21.845], [6.399, 6.707, 15.029], [9.24, 8.261, 22.327], [3.956, 1.752, 18.078], [7.488, 4.126, 22.041], [5.737, 3.01, 22.331], [0.489, 9.376, 22.041], [9.239, 4.45, 23.856], [7.492, 0.345, 23.435], [7.488, 1.599, 21.853], [5.779, 7.024, 17.866], [0.49, 0.344, 23.435], [5.745, 9.698, 23.856], [2.24, 4.448, 23.858], [1.908, 3.112, 15.3], [9.209, 2.884, 20.211], [7.493, 9.378, 22.038], [0.498, 5.439, 18.976], [7.436, 7.239, 19.541], [5.936, 10.402, 20.252], [5.735, 1.642, 23.807], [1.724, 5.3, 15.128], [2.238, 6.89, 23.796], [0.525, 7.246, 19.779], [5.74, 6.893, 23.799], [3.989, 5.597, 23.427], [5.857, 2.291, 17.402], [3.987, 4.124, 22.039], [9.238, 9.696, 23.859], [9.242, 1.64, 23.807], [4.163, 0.641, 19.781], [9.218, 7.964, 20.231], [1.045, 6.071, 16.921], [2.237, 1.638, 23.81], [9.539, 8.662, 16.503], [5.737, 4.452, 23.853], [3.316, 3.71, 18.687], [7.754, 3.234, 17.431], [2.031, 0.262, 19.34], [2.238, 3.007, 22.334], [0.49, 6.849, 21.844], [3.99, 6.85, 21.843], [2.242, 9.695, 23.854], [5.76, 2.406, 19.664], [9.242, 6.891, 23.801], [9.327, 0.242, 19.754], [2.319, 7.994, 20.136], [0.49, 1.597, 21.852], [2.199, 2.866, 20.127], [5.693, 7.845, 20.255], [9.238, 3.009, 22.332], [4.089, 7.333, 19.08], [3.987, 1.598, 21.852], [5.743, 8.261, 22.324], [0.485, 7.929, 17.889], [3.992, 0.345, 23.434], [3.995, 9.377, 22.04], [8.156, 9.769, 15.575], [7.484, 1.027, 19.854], [0.49, 4.124, 22.042], [4.274, 1.097, 13.92], [2.274, 9.873, 17.104], [7.907, 5.428, 18.989], [6.967, 5.345, 16.889], [3.318, 6.537, 12.668], [5.089, 4.121, 17.046], [6.249, 9.277, 16.77], [4.045, 9.089, 12.133], [5.633, 1.17, 15.728], [2.573, 1.226, 15.544], [3.799, 5.426, 19.385], [3.886, 6.254, 15.07], [9.942, 5.256, 14.175], [0.031, 2.917, 14.864], [9.065, 1.516, 16.086], [3.149, 8.47, 14.448], [4.041, 4.291, 11.85], [9.712, 5.076, 16.741], [3.176, 3.146, 13.711], [2.903, 7.086, 17.207]]}, "structure_after_r2SCAN": {"cell_angstrom": [10.5, 10.5, 29.0], "elements": "O O O Si O Si O Si O O O Si Si O Si O Si O O Si O O O Si Si O O O Si Si O Si O Si O Si O Si O Si O O Si O Si O O O O Si O O O O O O O O O O Si O Si O Si O O O O O Si O O O O O Hf O Hf Hf Hf Hf O O O O Hf O O Hf O O Hf O O Hf O O Hf O O O Hf O O O O Hf O Hf Hf O O O Hf O Hf O Hf O Hf O O Hf O O O O O O O O O O Hf Hf O Hf O Hf O O Hf O Pm Pm O Eu O O Pm O O O O Pm Pm O Pm O Eu O O O", "tags": "00010110010111000001011011011100011010101001101101001010110000110101000111112111221121212222221222112111212122122211121211122221211211212212211211111111111111111111", "positions_angstrom": [[5.747, 2.725, 7.485], [1.735, 3.892, 5.516], [0.318, 4.396, 7.663], [6.17, 3.147, 9.02], [6.294, 5.914, 7.345], [6.994, 5.361, 13.744], [10.154, 4.64, 10.292], [0.259, 4.372, 6.035], [9.318, 0.576, 5.254], [7.932, 5.768, 12.46], [5.131, 6.697, 5.249], [0.107, 8.717, 11.579], [0.777, 4.885, 9.099], [0.247, 2.278, 11.607], [8.843, 1.992, 5.915], [10.344, 5.91, 5.632], [7.461, 5.685, 8.447], [9.013, 8.357, 5.894], [1.593, 8.544, 7.618], [5.621, 9.0, 11.35], [6.5, 4.325, 5.294], [5.499, 8.903, 9.747], [10.163, 10.204, 12.064], [5.953, 2.95, 5.896], [1.55, 7.977, 9.11], [6.624, 7.867, 11.876], [3.918, 0.04, 8.481], [1.424, 4.418, 12.411], [3.033, 7.981, 12.826], [4.19, 8.946, 8.812], [9.634, 3.344, 5.425], [9.035, 6.769, 6.096], [1.346, 0.962, 8.287], [0.77, 3.732, 11.147], [5.636, 2.233, 12.302], [6.416, 5.857, 5.715], [0.452, 8.736, 9.994], [2.049, 9.017, 6.136], [6.664, 1.797, 9.821], [10.226, 0.905, 8.318], [7.506, 6.494, 9.875], [4.352, 7.884, 7.588], [3.193, 3.701, 6.244], [1.328, 6.387, 9.069], [7.89, 6.97, 11.379], [0.735, 9.336, 5.278], [2.998, 8.336, 9.736], [5.541, 4.805, 13.314], [9.304, 1.963, 7.484], [6.701, 1.46, 11.404], [8.743, 6.346, 7.669], [9.842, 10.011, 7.591], [1.842, 3.832, 9.862], [4.4, 3.028, 5.331], [9.318, 7.722, 11.642], [3.531, 5.275, 6.725], [5.056, 3.88, 9.903], [0.575, 9.584, 16.337], [7.236, 1.981, 5.58], [2.794, 10.474, 6.243], [9.833, 9.723, 5.991], [7.792, 6.409, 5.141], [9.686, 1.09, 11.37], [8.25, 1.56, 11.939], [3.943, 6.858, 6.351], [9.634, 0.876, 9.79], [7.516, 4.09, 8.764], [1.48, 8.331, 12.383], [2.828, 7.73, 5.538], [3.059, 2.506, 7.366], [2.815, 0.906, 7.596], [6.297, -0.1, 11.757], [2.53, 3.373, 17.074], [10.873, 1.622, 17.644], [10.865, 6.486, 15.18], [8.585, 7.433, 17.543], [1.061, 4.883, 23.148], [7.982, 4.325, 14.502], [9.854, 3.323, 18.219], [0.933, 0.763, 19.431], [2.812, 7.547, 22.043], [8.06, 4.884, 23.148], [7.842, -0.104, 17.597], [4.677, 8.708, 18.089], [8.061, 6.136, 21.564], [6.565, 6.461, 14.912], [9.81, 7.547, 22.046], [4.708, 1.073, 18.302], [8.058, 3.412, 21.76], [6.307, 2.296, 22.05], [1.059, 8.662, 21.76], [9.809, 3.736, 23.575], [8.062, -0.369, 23.154], [8.058, 0.885, 21.572], [6.275, 6.369, 17.68], [1.06, -0.37, 23.154], [6.315, 8.984, 23.575], [2.81, 3.734, 23.577], [2.255, 2.453, 15.225], [9.927, 2.271, 19.951], [8.063, 8.665, 21.757], [0.913, 4.782, 18.731], [7.962, 6.515, 19.274], [6.364, 9.736, 19.947], [6.305, 0.928, 23.526], [2.255, 4.619, 14.968], [2.808, 6.176, 23.515], [1.041, 6.574, 19.521], [6.31, 6.179, 23.518], [4.559, 4.883, 23.146], [6.506, 1.508, 17.335], [4.557, 3.41, 21.758], [9.808, 8.982, 23.578], [9.812, 0.926, 23.526], [4.462, -0.4, 19.591], [9.742, 7.232, 19.963], [1.535, 5.35, 16.737], [2.807, 0.924, 23.528], [10.03, 7.925, 16.243], [6.307, 3.738, 23.572], [3.836, 2.98, 18.456], [8.303, 2.521, 16.928], [2.457, -0.48, 18.97], [2.808, 2.293, 22.053], [1.06, 6.135, 21.562], [4.56, 6.136, 21.562], [2.812, 8.981, 23.573], [7.014, 1.867, 19.29], [9.812, 6.177, 23.52], [9.938, -0.466, 19.592], [2.861, 7.319, 19.884], [1.06, 0.883, 21.571], [2.674, 2.153, 19.88], [6.234, 7.156, 20.003], [9.808, 2.295, 22.052], [4.608, 6.63, 18.854], [4.557, 0.884, 21.57], [6.313, 7.547, 22.044], [1.01, 7.23, 17.617], [4.562, -0.369, 23.153], [4.565, 8.663, 21.759], [8.668, 9.008, 15.287], [8.035, 0.187, 19.638], [1.06, 3.41, 21.76], [4.672, 0.642, 13.917], [2.724, 9.12, 16.788], [8.374, 4.704, 18.665], [7.244, 4.627, 16.665], [3.479, 6.467, 12.556], [5.518, 3.244, 16.967], [6.808, 8.558, 16.517], [4.182, 9.051, 12.159], [6.046, 0.311, 15.664], [3.063, 0.646, 15.562], [4.269, 4.726, 19.105], [4.111, 6.025, 14.782], [10.328, 4.488, 14.15], [0.393, 2.239, 14.665], [9.567, 0.702, 15.912], [3.322, 8.252, 14.43], [4.064, 3.956, 11.91], [10.286, 4.329, 16.471], [3.402, 2.488, 13.6], [3.399, 6.444, 16.952]]}, "notes_on_the_results": {"known_limit": "Where our DFT code holds a lanthanide's 4f shell in the core, it uses pslibrary's PAW files with an added f projector. That projector was set by agreement with VASP, so a repeat in VASP isn't wholly independent. "}, "run_times": ["melt and quench of 2 cells with the learned potential PET-MAD, 64 runs (164 atoms): 1,916 to 7,999 s each on 4 vCPUs (AMD EPYC, Intel Xeon).", "r²SCAN relaxation in VASP, 128 runs (164 atoms): 861 to 7,116 s each on 16 vCPUs (AMD EPYC, Intel Xeon).", "HSE06 single point in VASP, 4 runs (164 atoms): 1,146 to 2,007 s each on 16 vCPUs (AMD EPYC)."]}